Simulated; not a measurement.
{"formula": "U2Ru3Si5", "space_group": "C2/c", "property": "plasma frequency and Fermi velocity", "method": {"name": "r²SCAN", "program": "The DFT code and BoltzTraP2 26.3.1", "known_error": "In our tests on 28 metals, its plasma frequencies missed the measured ones by 13% in the median and were mostly too high, most of all in the magnets Fe and FeSn, at 1.7 and 2.6 times the measured."}, "notes": ["BoltzTraP2 interpolated the bands from 196 irreducible k-points. The sums over the Fermi surface are at 300 K, without spin–orbit coupling. The plasma frequency is Drude's, unscreened. All electrons are taken to have one mean free path λ, which isn't calculated. Correlations that make electrons heavier are left out.", "In reality an actinide's 5f bands are much changed by spin–orbit coupling and by correlation, which are left out, so these figures are only a rough guide wherever those bands reach the Fermi level.", "These are the figures of the magnetic order that is given, and can change much with that order.", "The remaining notes are on the crystal's structure and ground state.", "A partly filled 5f shell has several states in r²SCAN, and a calculation can end in one that is up to 0.1 eV per atom above the lowest, with another gap and another ranking of the magnetic orders. In our tests, r²SCAN's volumes for metals with moments on uranium ran from 4% too small to 7% too large.", "DFT can miss strong correlation in the 5f bands of uranium, so the real states at the Fermi level may be quite different.", "r²SCAN can give a metal moments that are too large, or that the real one lacks, and can choose the wrong order."], "caution": "The crystal's structure or ground state is in some doubt; see the notes after the results.", "values": {"plasma_frequency_eV": 1.16, "rms_fermi_velocity_1e5_m_per_s": 1.26, "resistivity_times_mean_free_path_1e-16_ohm_m2": 51.6, "lowest_plasma_frequency_eV": 1.01, "highest_plasma_frequency_eV": 1.33, "resistivity_times_mean_free_path_along_best_axis_1e-16_ohm_m2": 45.2, "resistivity_times_mean_free_path_along_worst_axis_1e-16_ohm_m2": 59.4}, "structure": {"cell": {"a": 11.121, "b": 11.883, "c": 5.693, "beta": 119.15}, "sites": [["U", "8f", 0.2299, 0.1363, 0.2383], ["Ru", "4e", 0, 0.4998, 0.25], ["Ru", "8f", 0.0999, 0.145, 0.626], ["Si", "4e", 0, 0.0092, 0.25], ["Si", "4e", 0, 0.2831, 0.25], ["Si", "4e", 0, 0.7059, 0.25], ["Si", "8f", 0.1629, 0.4024, 0.1593]], "relaxed_in": "r²SCAN", "starting_structure": "a calculated one from the Materials Project"}, "ground_state": {"method": "r²SCAN", "program": "dft", "energy_above_hull_meV_per_atom": 0, "magnetic_order": "antiferromagnetic"}, "notes_on_the_results": {"notes": ["The plasma frequency is 1.33 eV at 20° from c, 1.13 at 19° from [101] and 1.01 along b, with a root mean square of 1.16. On their own k-mesh, these sums have 0.53 states per eV and atom at the Fermi level.", "The resistivity times λ is 45.2 × 10⁻¹⁶ Ω m² at 17° from [10−1], 51.9 at 22° from [101] and 59.4 along b, with a harmonic mean of 51.6.", "The remaining notes are on the crystal's structure and ground state.", "The ground state's moments on uranium are the spins alone, without the orbital moments that spin–orbit coupling brings. The real moments on uranium, and their order, may be quite different, and in many such metals they vanish."]}, "run_times": {"this_property": ["r²SCAN single point with band energies, 3 runs (20 atoms, 288 k-points, spin-polarised): from 8.3 min (bands at 73 k-points) to 12 min (bands at 320 k-points) on 16 vCPUs (AMD EPYC), summing to 29 min.", "BoltzTraP2, band interpolation and Boltzmann transport, 2 runs (20 atoms, 18 bands): 6 s (73 irreducible k-points) and 7 s (196 irreducible k-points) on 4 vCPUs (AMD EPYC).", "Together these used 7.8 vCPU-hours."]}}